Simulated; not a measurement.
{"formula": "NbFeSi", "space_group": "Cmcm", "property": "relaxed structure and formation energy", "method": {"name": "r²SCAN", "program": "dft", "known_error": "On magnetic metals in our tests, it missed measured formation enthalpies by 0.08 eV per atom and volumes by 2% on average. Its competing phases and elements may have used any of our builds. Put on one zero, their energies agreed within 0.13 meV per atom in nine of ten, but about one magnetic run in fifty ended in another state."}, "notes": ["A learned potential took the relaxation's first steps, and DFT finished it. No distortion of lower symmetry was looked for, except any that an order of spins or orbitals brings, so the crystal may be unstable against one.", "The hull is built from a list of measured and predicted phases of these elements, in the same method. Most of those were relaxed by a learned potential and then loosely by DFT, which in a few left the potential's cell as it was.", "In our tests the cohesive energies of 22 transition metals missed by 0.4 eV per atom on average, and a compound carries its elements' errors in proportion.", "The states at the Fermi level are averaged over about 0.1 eV.", "The formation energy is relative to bcc Nb, ferromagnetic bcc Fe and diamond Si.", "r²SCAN puts the magnetic metals Cr, Fe and Co too low in energy beside many of their compounds, so one that has been made can seem unstable, most of all where that element is among its competing phases. In our tests, the formation energies of CoSb, Co₂P, Zr₂Co, HfCo₂, FeGe, FeSi and Cr₃Si lay about 0.1 to 0.2 eV per atom above measured ones, but those of Pt's alloys with Cr or Fe (CrPt₃, FePt, FePt₃ and Fe₃Pt) lay about as far below.", "r²SCAN can give a metal moments that are too large, or that the real one lacks, and can choose the wrong order."], "structure": {"cell": {"a": 3.631, "b": 9.199, "c": 5.003}, "sites": [["Nb", "4c", 0, 0.2971, 0.25], ["Fe", "4a", 0, 0, 0], ["Si", "4c", 0, 0.5949, 0.25]], "relaxed_in": "r²SCAN", "before_relaxation": {"source": "a calculated one from the Materials Project", "space_group": "Cmcm", "cell": {"a": 3.605, "b": 9.198, "c": 4.954}, "sites": [["Nb", "4c", 0, 0.2895, 0.25], ["Fe", "4a", 0, 0, 0], ["Si", "4c", 0, 0.5831, 0.25]]}}, "values": {"formation_energy_eV_per_atom": -0.51, "energy_above_hull_meV_per_atom": 56, "cohesive_energy_eV_per_atom": 5.76, "band_gap_eV": 0.0, "states_at_fermi_level_per_eV_per_atom": 0.47, "unenhanced_sommerfeld_coefficient_mJ_per_K2_per_mol_of_atoms": 1.11, "density_g_per_cm3": 7.03, "volume_Å3_per_atom": 13.93, "magnetic_order": "antiferromagnetic", "kind_of_order_is_decided_in_this_method": true, "net_moment_μB_per_formula_unit": 0.0, "dimensions_of_bonding": 3, "is_polar": false, "nearest_neighbours_Å": {"Fe–Si": 2.37, "Nb–Si": 2.6}, "neighbours": {"Nb": "5 Si (2 at 2.60, 2 at 2.69 and 1 at 2.74 Å), 6 Fe (4 at 2.89 and 2 at 3.01 Å) and 4 Nb at 3.21 Å", "Fe": "4 Si at 2.37 Å, 2 Fe at 2.50 Å and 6 Nb (4 at 2.89 and 2 at 3.01 Å)", "Si": "4 Fe at 2.37 Å and 5 Nb (2 at 2.60, 2 at 2.69 and 1 at 2.74 Å)"}, "shortest_distances_of_other_pairs_Å": {"Si–Si": 3.05}, "lowest_mixture_of_other_formulas": [{"formula": "Nb5Fe4Si4", "space_group": "I4/m", "share_of_atoms": 0.736, "formation_energy_eV_per_atom": -0.537, "structure_is_by_analogy": true}, {"formula": "Nb4Fe4Si7", "space_group": "I4/mmm", "share_of_atoms": 0.189, "formation_energy_eV_per_atom": -0.528, "structure_is_from": "the Materials Project"}, {"formula": "Fe3Si", "space_group": "Pm-3n", "share_of_atoms": 0.075, "formation_energy_eV_per_atom": -0.217, "structure_is_from": "our own calculations"}], "energy_above_that_mixture_meV_per_atom": 2}, "notes_on_the_results": {"notes": ["The crystal lies 56 meV per atom above another structure of this formula, one from the Materials Project in space group Pnma. That structure has a formation energy of −0.565 eV per atom and 13.9 Å³ per atom, and is listed with 12 atoms in its primitive cell. On its own mesh of k-points, that structure's gap is zero in r²SCAN.", "The Fe₃Si in the mixture lies 15 meV per atom below a measured form, which is in space group Fm-3m (COD 9015475)."]}, "run_times": {"relaxation_and_ground_state": ["The learned potential PET-OMat, first guess at the structure, which DFT may not use (6 atoms): 9 s on 4 vCPUs (AMD EPYC).", "r²SCAN single point, 19 runs: from 8 s (6 atoms, 384 k-points, light settings) to 42 s (6 atoms, 1,120 k-points, spin-polarised) on 4 vCPUs (Intel Xeon), summing to 8.1 min.", "r²SCAN single point, 12 runs (spin-polarised): from 7 s (12 atoms, 192 k-points, light settings) to 44 s (12 atoms, 540 k-points) on 16 vCPUs, summing to 4.0 min.", "r²SCAN relaxation, 6 runs (spin-polarised): from 5 s (6 atoms, 480 k-points, 2 steps) to 49 s (12 atoms, 240 k-points, 11 steps) on 16 vCPUs, summing to 2.1 min.", "r²SCAN relaxation, with its SCF unconverged (12 atoms, 240 k-points, spin-polarised, 1 step): 2.0 min on 16 vCPUs (Intel Xeon).", "r²SCAN relaxation, 2 runs (spin-polarised): 91 s (6 atoms, 480 k-points, 11 steps) and 7.3 min (12 atoms, 240 k-points, 4 steps) on 16 vCPUs.", "r²SCAN single point with band energies (12 atoms, 540 k-points, bands at 392 k-points, spin-polarised): 43 s on 16 vCPUs (Intel Xeon).", "Together these used 5.2 vCPU-hours."]}}